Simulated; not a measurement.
{"formula": "Nb2Mn3Si", "space_group": "P6_3/mmc", "property": "optical response and colour of a metal", "method": {"name": "r²SCAN", "program": "dft", "known_error": "In our tests on 21 metals, its reflectance near 633 nm missed the measured one by 4 percentage points in the median, but by 19 to 28 in copper, TiN and AuAl₂, and in an earlier test by 38 in VN."}, "notes": ["The spectrum is that of independent particles, without local fields or spin–orbit coupling. The free electrons' damping isn't calculated, but taken as 0.1 eV. The transitions between bands are smeared by 0.1 eV, and their lifetimes, which would smooth peaks and dips, are left out.", "A reflectance is a flat surface's at normal incidence, and the colour is that of its mirror reflection in daylight. They and ε are means over polarisations. The film is free-standing and has that mean ε, and the sunlight is AM1.5G. The sphere is far smaller than the wavelength, and a value for a range is a mean over photon energy.", "These are the figures of the magnetic order that is given, and can change much with that order. The plasma energy and colour can be far off if the moments are false.", "The lowest plasmon is taken as the first energy at which ε₁ rises through zero with an ε₂ under 2, or under 5 if that zero is sharp. The strongest peak of energy loss can lie far higher. Over 8 eV ε₁ often grazes zero, so the plasmon can be many eV wide, and another zero could have counted. Its energy hasn't been tested against measurement.", "The remaining notes are on the crystal's structure and ground state.", "r²SCAN can give a metal moments that are too large, or that the real one lacks, and can choose the wrong order."], "caution": "The crystal's structure or ground state is in some doubt; see the notes after the results.", "structure": {"cell": {"a": 4.908, "c": 7.86}, "sites": [["Nb", "4f", "1/3", "2/3", 0.0638], ["Mn", "6h", 0.8298, 0.6596, 0.25], ["Si", "2a", 0, 0, 0]], "relaxed_in": "r²SCAN", "starting_structure": "a calculated one, made by putting other elements into a structure from the Materials Project or the Crystallography Open Database and relaxing it with the learned potential PET-OMat"}, "values": {"unscreened_plasma_energy_of_free_electrons_eV": 2.57, "least_unscreened_plasma_energy_over_polarisations_eV": 2.44, "polarisation_of_plasmon_and_onset": "none, as they are those of the mean ε", "lowest_plasmon_eV": 21.11, "interband_onset_eV": null, "reflectance_percent": {"450 nm": 57, "550 nm": 57, "633 nm": 62, "650 nm": 61}, "permittivity_at_633_nm": {"ε1": -2.3, "ε2": 31}, "interband_ε2": {"0.5 eV": 87, "0.75 eV": 65, "1 eV": 59, "1.25 eV": 47, "1.5 eV": 35, "2 eV": 29, "3 eV": 18, "5 eV": 11}, "plasmonic_quality_−ε1/ε2_at_633_nm": 0.07, "colour_CIELAB": {"L*": 81, "a*": 2, "b*": 2, "C*": 3}, "sunlight_absorbed_by_an_opaque_piece_percent": 38, "daylight_through_a_10_nm_film_percent": 17, "width_of_hyperbolic_range_eV": 0.0, "absorption_of_a_small_sphere_in_water_um2_per_um3": {"400 to 700 nm": 11, "700 to 1350 nm": 3.6}, "mean_interband_ε2_from_800_to_2500_nm": 58}, "ground_state": {"method": "r²SCAN", "program": "dft", "energy_above_hull_meV_per_atom": 21, "magnetic_order": "antiferromagnetic", "kind_of_order_is_decided_in_this_method": false}, "notes_on_the_results": {"notes": ["The free electrons' plasma energy is 2.57 eV (2.6 across c and 2.4 along c). The mean ε₁ first rises through zero at 0.34 eV, but with an ε₂ of 127 that is too damped to count as a plasmon. The lowest zero that is sharp, or has little loss, is the plasmon at 21.11 eV.", "The mean ε₂ of the transitions between bands is already over 1 at 0.3 eV, the lowest energy that is looked at, so no onset is given. A clear window, in which it stays under 1 just above the plasmon, is looked for only where the plasmon lies under 5 eV.", "At 633 nm, depending on the polarisation, it reflects 61% across c and 63% along c, a contrast of 2 points.", "The absorption of a small sphere of it in water has no strong, clear peak between 0.5 and 5 eV, but rises to 47 μm² per μm³ by 5 eV. The sphere's plasmon needs ε₁ near −3.5 and a small ε₂.", "From 1.11 eV to 1.95 eV, ε₁ is negative for one polarisation and positive for another, and that is the widest of several such stretches. But to count as hyperbolic it has to be larger in size than ε₂ in both, and no such range is 0.05 eV wide. Within that stretch it comes nearest at 1.16 eV, where ε is −6.6 + 58i across c and 5.1 + 53i along c.", "The remaining notes are on the crystal's structure and ground state.", "The magnetic order is undecided, since the lowest states are too close to rank with confidence."]}, "run_times": {"this_property": ["r²SCAN single point with independent-particle optics (12 atoms, 700 k-points, 102 empty bands, k·p interpolation between the k-points, spin-polarised): 26 min on 16 vCPUs (AMD EPYC)."]}}